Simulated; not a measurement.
{"formula": "CsAgThSe3", "space_group": "Cmcm", "property": "spin–orbit splittings at the band edges", "method": {"name": "r²SCAN with spin–orbit coupling", "program": "dft", "known_error": "In our tests on 11 semiconductors with no atom heavier than tellurium, r²SCAN's split-off energies were typically 5% under the measured ones (in Carrier and Wei, arXiv:cond-mat/0403409), while its gaps are usually too narrow, and its spin splittings have had only one test against measurement (Sakano et al., arXiv:1205.3005)."}, "notes": ["The bands, and so the gap, were made self-consistent with spin–orbit coupling, with no atom moved.", "The crystal has an inversion, which with time reversal keeps every level twofold, so no band's spins are split.", "Coordinates of k are in the reciprocal axes of the conventional cell.", "The remaining notes are on the crystal's structure and ground state.", "r²SCAN+rVV10 puts Cu's and Ag's filled d levels too high, so such a compound's gap is typically 0.6 to 1.1 eV too narrow, and can close."], "caution": "Some of these results are doubtful; see the notes after them.", "values": {"r²SCAN_gap_without_the_coupling_eV": 2.42, "r²SCAN_gap_with_the_coupling_eV": 2.38, "valence_top_at": "Γ", "conduction_bottom_at": "zone-boundary point k = (0, 1, 0)", "valence_spin_splitting_meV": 0, "valence_spin_splitting_coefficient_α_eV_Å": 0, "conduction_spin_splitting_meV": 0, "conduction_spin_splitting_coefficient_α_eV_Å": 0}, "structure": {"cell": {"a": 4.327, "b": 15.587, "c": 11.078}, "sites": [["Cs", "4c", 0, 0.2554, 0.25], ["Ag", "4c", 0, 0.54, 0.25], ["Th", "4a", 0, 0, 0], ["Se", "4c", 0, 0.9387, 0.25], ["Se", "8f", 0, 0.3767, 0.5443]], "relaxed_in": "r²SCAN+rVV10", "starting_structure": "a guess, made by putting other elements into another crystal's structure, and relaxing or resizing it with learned potentials"}, "ground_state": {"method": "r²SCAN+rVV10", "program": "dft", "energy_above_hull_meV_per_atom": 0, "magnetic_order": "none"}, "notes_on_the_results": {"notes": ["Without the coupling, the valence edge at Γ has three levels within 368 meV. With it, the second pair of levels there lies 244 meV lower than the first, and the third 453 meV lower. The closest fit to one threefold level has a split-off energy of 223 meV. That doesn't count as a value, since levels so far apart may be unrelated, and fit by chance.", "Without the coupling, the conduction edge isn't a threefold level that lies clear of the other bands, so it gets no split-off energy."]}, "run_times": {"this_property": ["r²SCAN single point, 2 runs (12 atoms): 15 s (24 k-points) and 26 s (120 k-points) on 4 vCPUs (Intel Xeon).", "r²SCAN single point with band energies (12 atoms, 24 k-points, bands at 49 k-points): 15 s on 16 vCPUs (Intel Xeon).", "r²SCAN single point with band energies (12 atoms, 24 k-points, bands at 8 k-points): 17 s on 4 vCPUs (Intel Xeon).", "r²SCAN+SOC single point with band energies (12 atoms, 24 k-points, with a search for the band edges over many further k-points): 35 s on 16 vCPUs (Intel Xeon).", "Together these used 17 vCPU-minutes."]}}